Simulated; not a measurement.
{"formula": "BiTiWO6", "space_group": "C2", "property": "Bader charges", "method": {"name": "r²SCAN+U (U = 1.4 eV on Ti and 3 eV on W), with Bader's analysis of the density", "program": "our DFT code", "known_error": "In our tests on over 100 crystals, our DFT code's and VASP's mean charges of an element differed by 0.01 e in the median, and by about 0.3 e at most, in perchlorates, where our DFT code's match a calculation with all the electrons."}, "notes": ["A Bader charge is not an oxidation state: in a salt it's usually smaller, and in an alloy it also counts how the atoms share the space.", "Our own script averages the atoms' charges, and gives any maximum of the density on a bond between two like atoms of a non-metal or metalloid to those atoms.", "The values leave out spin–orbit coupling.", "The remaining notes are on the crystal's structure and ground state.", "The ground state's two gaps alone don't show whether spin–orbit coupling has inverted the bands.", "The gap in r²SCAN+U may be too narrow, but a U on Mo or W can also open a gap in a crystal that is really a metal.", "The magnetic orders were compared without spin–orbit coupling, which is strong on W, and can change which is lowest.", "r²SCAN+U can choose the wrong magnetic order, or give one to a crystal that really has none.", "A U can give moments to a compound with one d electron that really has none, as it does the metal SrVO₃, and VO₂, whose ions really pair.", "With a U, an order of the d orbitals can distort a crystal far more than it really does."], "structure": {"cell": {"a": 5.19, "b": 9.082, "c": 9.907, "beta": 90.34}, "sites": [["Bi", "4c", 0.001, 0, 0.2503], ["Ti", "2a", 0, 0.6535, 0], ["Ti", "2b", 0, 0.325, 0.5], ["W", "2a", 0, 0.3281, 0], ["W", "2b", 0, 0.6582, 0.5], ["O", "4c", 0.1311, 0.4942, 0.8889], ["O", "4c", 0.1316, 0.491, 0.3949], ["O", "4c", 0.1753, 0.1755, 0.3895], ["O", "4c", 0.1811, 0.8061, 0.395], ["O", "4c", 0.1865, 0.171, 0.8909], ["O", "4c", 0.1928, 0.8066, 0.896]], "relaxed_in": "r²SCAN+U (U = 1.4 eV on Ti and 3 eV on W)", "starting_structure": "a calculated one from the Alexandria database"}, "values": {"mean_charges_e": {"Bi": 2.11, "Ti": 2.38, "W": 2.87, "O": -1.23}, "mean_basin_volumes_Å3": {"Bi": 17.8, "Ti": 6.8, "W": 9.8, "O": 13.7}}, "ground_state": {"method": "r²SCAN+U", "program": "our DFT code", "energy_above_hull_meV_per_atom": 59, "magnetic_order": "ferromagnetic"}, "notes_on_the_results": {"notes": ["The remaining notes are on the crystal's structure and ground state.", "The crystal's relaxation began in space group P-31c with 18 atoms in the primitive cell, and didn't keep that symmetry."]}, "run_times": {"this_property": ["Our DFT code, r²SCAN+U single point with Bader charges (18 atoms, 160 k-points, spin-polarised): 59 s on 16 vCPUs (AMD EPYC)."]}}